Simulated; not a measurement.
{"formula": "ScZr5Au6", "space_group": "Cm", "property": "electric field gradients and quadrupole couplings", "method": {"name": "r²SCAN", "program": "dft", "known_error": "These runs use the DFT code's usual PAW data, as the ground state did."}, "notes": ["The gradients are for atoms at rest. Vzz is the tensor's principal value of largest size. A coupling is the size of eQVzz/h, for the isotope's tabulated quadrupole moment Q (Stone, IAEA, INDC(NDS)-0833, 2021). A site's number counts its element's sites in the structure's order.", "Spin–orbit coupling is left out, which can move the gradients at and beside Au. In our tests it moved some heavy elements' by next to nothing, and Bi's in Bi₂Se₃ by over half.", "The gradients are those of the magnetic state, whose order, uneven filling of the orbitals or slight distortion can give a site a gradient or an asymmetry that the structure's symmetry forbids. Where it makes a site's atoms differ, the largest is given. An NQR line leaves out the hyperfine field of that order, which would split it.", "The remaining notes are on the crystal's structure and ground state.", "r²SCAN can give a metal moments that are too large, or that the real one lacks, and can choose the wrong order."], "values": {"sites": {"Sc": {"Vzz_1e21_V_per_m2": 1.38, "asymmetry": 0.66, "isotope": "45Sc", "quadrupole_coupling_size_MHz": 7.34, "highest_NQR_line_MHz": 1.5}, "Zr1": {"Vzz_1e21_V_per_m2": -3.98, "asymmetry": 0.49, "isotope": "91Zr", "quadrupole_coupling_size_MHz": 17.0, "highest_NQR_line_MHz": 4.88}, "Zr2": {"Vzz_1e21_V_per_m2": 4.52, "asymmetry": 0.69, "isotope": "91Zr", "quadrupole_coupling_size_MHz": 19.2, "highest_NQR_line_MHz": 5.36}, "Zr3": {"Vzz_1e21_V_per_m2": 0.85, "asymmetry": 0.75, "isotope": "91Zr", "quadrupole_coupling_size_MHz": 3.62, "highest_NQR_line_MHz": 0.997}, "Zr4": {"Vzz_1e21_V_per_m2": 3.42, "asymmetry": 0.61, "isotope": "91Zr", "quadrupole_coupling_size_MHz": 14.6, "highest_NQR_line_MHz": 4.11}, "Zr5": {"Vzz_1e21_V_per_m2": -1.53, "asymmetry": 0.11, "isotope": "91Zr", "quadrupole_coupling_size_MHz": 6.53, "highest_NQR_line_MHz": 1.95}, "Au1": {"Vzz_1e21_V_per_m2": -11.4, "asymmetry": 0.71, "Vzz_axis": "at 77° to its shortest bond (to Sc)", "isotope": "197Au", "quadrupole_coupling_size_MHz": 151, "highest_NQR_line_MHz": 81.4}, "Au2": {"Vzz_1e21_V_per_m2": 13.3, "asymmetry": 0.31, "Vzz_axis": "at 27° to its shortest bond (to Sc)", "isotope": "197Au", "quadrupole_coupling_size_MHz": 176, "highest_NQR_line_MHz": 89.5}, "Au3": {"Vzz_1e21_V_per_m2": -17.8, "asymmetry": 0.16, "Vzz_axis": "towards a neighbouring Au", "isotope": "197Au", "quadrupole_coupling_size_MHz": 236, "highest_NQR_line_MHz": 119}}}, "structure": {"cell": {"a": 14.322, "b": 7.071, "c": 4.895, "beta": 106.97}, "sites": [["Sc", "2a", 0, 0, 0], ["Zr", "2a", 0.1826, 0, 0.5792], ["Zr", "2a", 0.3549, 0, 0.2965], ["Zr", "2a", 0.5042, 0, 0.9644], ["Zr", "2a", 0.6435, 0, 0.5806], ["Zr", "2a", 0.8096, 0, 0.28], ["Au", "4b", 0.1688, 0.2153, 0.057], ["Au", "4b", 0.3329, 0.2772, 0.801], ["Au", "4b", 0.495, 0.2946, 0.5069]], "relaxed_in": "r²SCAN", "starting_structure": "a calculated one from the Alexandria database"}, "ground_state": {"method": "r²SCAN", "program": "dft", "energy_above_hull_meV_per_atom": 41, "magnetic_order": "ferromagnetic"}, "notes_on_the_results": {"notes": ["By Löwdin's projections in the DFT code, Au1's d orbitals hold 9.52 electrons, and dxy + dx²−y² − (dxz + dyz)/2 − dz² is 0.00, with z along the axis of Vzz; Au2's d orbitals hold 9.54 electrons, and dxy + dx²−y² − (dxz + dyz)/2 − dz² is 0.00, with z along the axis of Vzz; Au3's d orbitals hold 9.53 electrons, and dxy + dx²−y² − (dxz + dyz)/2 − dz² is +0.02, with z along the axis of Vzz. These counts move charge from anions to cations, so they compare only between sites with like neighbours, and to about 0.03 electron. A positive imbalance makes Vzz more positive, but uneven p orbitals, which aren't counted, often outweigh it.", "The gradient at Au1, Au2 and Au3 is less sure than the known error says. Those of linear gold(I) were 11 to 38% too small, and those of square-planar gold(III) up to 1.9 mm/s off, most of all where the measured one is near zero.", "At Sc, Zr1, Zr2, Zr3, Zr4 and Zr5, a coarser mesh of k-points may change the gradient by up to a quarter, or by 0.04 × 10²¹ V/m² where it is small.", "The remaining notes are on the crystal's structure and ground state.", "The crystal's relaxation began in space group C2/m with 12 atoms in the primitive cell, and didn't keep that symmetry."]}, "run_times": {"this_property": ["r²SCAN single point with electric field gradients (12 atoms, 880 k-points, spin-polarised): 6.8 min on 16 vCPUs (Intel Xeon).", "r²SCAN single point with electric field gradients on a coarser k-mesh as a check (12 atoms, 384 k-points, spin-polarised): 2.9 min on 16 vCPUs (Intel Xeon).", "r²SCAN single point (12 atoms, 480 k-points, spin-polarised): 2.3 min on 16 vCPUs (AMD EPYC).", "Together these used 3.2 vCPU-hours."]}}